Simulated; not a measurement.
{"formula": "La4N2Se2S", "space_group": "C2/m", "property": "shifts of the vibrations at Γ with pressure", "method": {"name": "harmonic modes at Γ, from force constants by perturbation theory in r²SCAN, in cells with 2% less and more volume, with the shape and atoms relaxed", "program": "The DFT code, with our own scripts for the modes and their slopes", "known_error": "In our tests on 14 insulators without moments, half of 62 measured slopes, all under 10 cm⁻¹ per GPa, were met within 0.4, and nine in ten within 1.1."}, "notes": ["A Grüneisen parameter is −d ln ν/d ln V, and a slope is that times the frequency over the bulk modulus, both at zero pressure and 0 K.", "In our tests, two codes' Grüneisen parameters differed by up to 0.15 for lines above 170 cm⁻¹, and mostly by up to 0.4 for those from 90 to 150, and none under 90 was compared. For a line near 90 cm⁻¹ that pressure softens fast, they were −5.9 and −4.4.", "Polar modes are taken at their transverse frequencies.", "The cell's angles change too, so the axes' changes needn't add up to the volume's.", "The remaining notes are on the crystal's structure and ground state.", "The gap in r²SCAN is typically 20 to 30% too narrow, by our tests."], "values": {"highest_mode_slope_cm-1_per_GPa": 3.0, "highest_mode_gruneisen_parameter": 0.3, "least_gruneisen_parameter_of_modes_from_50_cm-1": 0.06, "modes": [{"frequency_cm-1": 75, "symmetry": "Au", "allowed_in": "infrared", "gruneisen_parameter": 2.0, "slope_cm-1_per_GPa": 2.6, "kinetic_energy_and_motion": "La 62%, Se 37%"}, {"frequency_cm-1": 76, "symmetry": "Bu", "allowed_in": "infrared", "gruneisen_parameter": 3.1, "slope_cm-1_per_GPa": 4.1, "kinetic_energy_and_motion": "La 53%, Se 41%"}, {"frequency_cm-1": 76, "symmetry": "Bg", "allowed_in": "Raman", "gruneisen_parameter": 2.0, "slope_cm-1_per_GPa": 2.7, "kinetic_energy_and_motion": "Se 72%, La 28%"}, {"frequency_cm-1": 86, "symmetry": "Bg", "allowed_in": "Raman", "gruneisen_parameter": 2.9, "slope_cm-1_per_GPa": 4.5, "kinetic_energy_and_motion": "La 73%, Se 27%"}, {"frequency_cm-1": 88, "symmetry": "Ag", "allowed_in": "Raman", "gruneisen_parameter": 1.0, "slope_cm-1_per_GPa": 1.5, "kinetic_energy_and_motion": "La 87%"}, {"frequency_cm-1": 96, "symmetry": "Au", "allowed_in": "infrared", "gruneisen_parameter": 2.2, "slope_cm-1_per_GPa": 3.8, "kinetic_energy_and_motion": "La 55%, Se 43%"}, {"frequency_cm-1": 98, "symmetry": "Bu", "allowed_in": "infrared", "gruneisen_parameter": 2.3, "slope_cm-1_per_GPa": 4.0, "kinetic_energy_and_motion": "La 56%, Se 42%"}, {"frequency_cm-1": 101, "symmetry": "Ag", "allowed_in": "Raman", "gruneisen_parameter": 2.5, "slope_cm-1_per_GPa": 4.6, "kinetic_energy_and_motion": "La 60%, Se 38%"}, {"frequency_cm-1": 108, "symmetry": "Bg", "allowed_in": "Raman", "gruneisen_parameter": 1.0, "slope_cm-1_per_GPa": 1.9, "kinetic_energy_and_motion": "La 99%"}, {"frequency_cm-1": 109, "symmetry": "Ag", "allowed_in": "Raman", "gruneisen_parameter": 1.2, "slope_cm-1_per_GPa": 2.3, "kinetic_energy_and_motion": "Se 60%, La 39%"}, {"frequency_cm-1": 113, "symmetry": "Bu", "allowed_in": "infrared", "gruneisen_parameter": 1.8, "slope_cm-1_per_GPa": 3.5, "kinetic_energy_and_motion": "Se 71%, La 28%"}, {"frequency_cm-1": 131, "symmetry": "Ag", "allowed_in": "Raman", "gruneisen_parameter": 1.3, "slope_cm-1_per_GPa": 3.0, "kinetic_energy_and_motion": "Se 86%"}, {"frequency_cm-1": 155, "symmetry": "Ag", "allowed_in": "Raman", "gruneisen_parameter": 0.8, "slope_cm-1_per_GPa": 2.1, "kinetic_energy_and_motion": "La 98%"}, {"frequency_cm-1": 173, "symmetry": "Bu", "allowed_in": "infrared", "gruneisen_parameter": 2.53, "slope_cm-1_per_GPa": 7.7, "kinetic_energy_and_motion": "S 76%, La 20%"}, {"frequency_cm-1": 188, "symmetry": "Bu", "allowed_in": "infrared", "gruneisen_parameter": 0.4, "slope_cm-1_per_GPa": 1.3, "kinetic_energy_and_motion": "La 87%"}, {"frequency_cm-1": 193, "symmetry": "Ag", "allowed_in": "Raman", "gruneisen_parameter": 0.71, "slope_cm-1_per_GPa": 2.4, "kinetic_energy_and_motion": "La 96%"}, {"frequency_cm-1": 238, "symmetry": "Au", "allowed_in": "infrared", "gruneisen_parameter": 1.65, "slope_cm-1_per_GPa": 6.9, "kinetic_energy_and_motion": "S 91%"}, {"frequency_cm-1": 248, "symmetry": "Bu", "allowed_in": "infrared", "gruneisen_parameter": 1.48, "slope_cm-1_per_GPa": 6.5, "kinetic_energy_and_motion": "S 88%"}, {"frequency_cm-1": 322, "symmetry": "Au", "allowed_in": "infrared", "gruneisen_parameter": 1.15, "slope_cm-1_per_GPa": 6.5, "kinetic_energy_and_motion": "N 94%; stretches La–N"}, {"frequency_cm-1": 353, "symmetry": "Ag", "allowed_in": "Raman", "gruneisen_parameter": 0.41, "slope_cm-1_per_GPa": 2.6, "kinetic_energy_and_motion": "N 97%; stretches La–N"}, {"frequency_cm-1": 369, "symmetry": "Bg", "allowed_in": "Raman", "gruneisen_parameter": 0.84, "slope_cm-1_per_GPa": 5.5, "kinetic_energy_and_motion": "N 100%; stretches La–N"}, {"frequency_cm-1": 413, "symmetry": "Bu", "allowed_in": "infrared", "gruneisen_parameter": 0.06, "slope_cm-1_per_GPa": 0.5, "kinetic_energy_and_motion": "N 87%; stretches La–N"}, {"frequency_cm-1": 498, "symmetry": "Bu", "allowed_in": "infrared", "gruneisen_parameter": 0.4, "slope_cm-1_per_GPa": 3.5, "kinetic_energy_and_motion": "N 94%; stretches La–N"}, {"frequency_cm-1": 565, "symmetry": "Ag", "allowed_in": "Raman", "gruneisen_parameter": 0.3, "slope_cm-1_per_GPa": 3.0, "kinetic_energy_and_motion": "N 96%; stretches La–N"}], "bulk_modulus_GPa": 57, "percent_change_of_axes_for_1_percent_of_volume": {"a": 0.4, "b": 0.27, "c": 0.31}}, "structure": {"cell": {"a": 15.572, "b": 4.08, "c": 7.435, "beta": 109.98}, "sites": [["La", "4i", 0.2131, 0, 0.1705], ["La", "4i", 0.4632, 0, 0.2432], ["N", "4i", 0.3277, 0, 0.0183], ["Se", "4i", 0.1275, 0, 0.5377], ["S", "2a", 0, 0, 0]], "relaxed_in": "r²SCAN", "starting_structure": "a calculated one from the Alexandria database"}, "ground_state": {"method": "r²SCAN", "program": "dft", "energy_above_hull_meV_per_atom": 21, "magnetic_order": "none"}, "notes_on_the_results": {"notes": ["A separate calculation of its harmonic spectrum, by frozen waves, found no imaginary mode at its own wavevectors."]}, "run_times": {"this_property": ["r²SCAN relaxation in a fixed cell, 7 runs (9 atoms, 200 k-points): from 16 s (4 steps) to 37 s (6 steps) on 16 vCPUs, summing to 2.9 min.", "r²SCAN DFPT Γ-point phonons with their ground state, 3 runs (9 atoms, 120 k-points): 34 to 39 s each on 16 vCPUs (Intel Xeon), summing to 1.9 min.", "Together these used 76 vCPU-minutes."]}}